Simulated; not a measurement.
{"step": "CH3CHO* → CH3CO* + H*", "face": "Mo(110)", "about": "Part of a network of reactions for the thermal atomic layer deposition of Mo on itself. The slab was cut from the crystal at rev-vdW-DF2's lattice (a = 3.149 Å), and is 6.7 Å thick, with its lowest 50% of atoms held. In rev-vdW-DF2's tests of this slab with Cl, CO and an adatom, a finer k-mesh than the energies' moved an energy of adsorption by up to 0.03 eV (1.5%), a wider cell (where the site was the same) by 0.02 eV (0.8%), and more held layers by 0.02 eV (0.9%), where the percentages are of those energies' mean size. ", "method": "Plane-wave PAW DFT in our DFT code. rev-vdW-DF2 made the structures and vibrations, from starts that learned potentials proposed, and r²SCAN+rVV10, optB88-vdW and RPBE are single points on those structures. optB88-vdW is close kin to rev-vdW-DF2, so their agreement shows little, and RPBE has no dispersion, so it binds large fragments too weakly. A star marks what is adsorbed. Each fragment is alone in its cell on a clean face, where a film that grows is crowded and rough. Energies are electronic, with no zero-point energy unless they say so. The slab is Mo64, with its lowest 32 atoms held, in a cell of 1.12 nm² by 25 Å, with a dipole correction. Its k-mesh is 2×2 shifted for structures and 3×3 for energies, which are extrapolated from a Gaussian smearing of 0.2 eV. Each energy had a search for lower electronic states. rev-vdW-DF2's also tested for a magnet, and the other methods have spin only where it found one. Wavenumbers are with the slab held still, so by the reduced mass the stretch of a bond to one of its atoms is too low, by up to about half where that atom is much the lighter. Reactants and products are each at their lowest found, and apart, from runs that aren't among those timed here. Free molecules and solids were relaxed in rev-vdW-DF2 too, in cells and meshes of their own, and each method has one cutoff for them and the slab. Atoms count as bonded within 1.22 times the sum of their covalent radii plus 0.1 Å, and hollows of different stacking aren't told apart.", "search": "The learned potential PET-MAD began 18 scans and 40 guesses with the bonds half made, and refined the lowest, which it also tried at 24 other places. Another learned potential climbed from 32 copies of the lowest tops. DFT tried 3 of the lowest paths, and a lower one may exist. Moves between sites and conformers are taken to be faster than the step. One calculator jumped between all these structures, which is the likely cause of any warning on its trajectory's energy.", "known_errors": ["Against 15 barriers of small molecules on Ru, Rh, Ir and NiAl, derived from measurements (three are those of functionals that match molecular beams, one of them RPBE), the mean absolute error was 0.41 eV (46% of the mean size) in rev-vdW-DF2, 0.50 (55%) in r²SCAN+rVV10, 0.35 (39%) in optB88-vdW and 0.16 (18%) in RPBE. On average rev-vdW-DF2 put the 7 from the gas 0.56 eV (77%) too low, the 5 splittings on the surface 0.29 eV (31%) too low and the 3 recombinations 0.28 eV (22%) too high. In rev-vdW-DF2, 29 differences between them of over 0.2 eV (0.87 on average) were 58% off, and 86% had the right sign. So rev-vdW-DF2 missed our pass mark (0.2 eV and 25%, with differences under 50% off and 85% right in sign). RPBE met it. Trends between faces are barely tested. No measured case had a halogen, a precursor or a large ligand, or was on Mo or a silicide.", "A random 162 steps were searched again on PET-MAD alone, about three times as hard and from another seed. In rev-vdW-DF2 its top was over 0.1 eV lower (about 14% of a typical barrier) in 24, and that much higher in 11. Only 10 of the lower ones were converged saddles that lead to the products, and those were at most 0.5 eV lower.", "As a test of the program alone, VASP made r²SCAN+rVV10 single points on the same structures for 1099 steps of smaller fragments without spin. Its barriers differed from our DFT code's by a mean 0.004 eV (0.6% of their mean size), and by at most 0.03."], "outcome": "The top is a saddle that was converged on DFT's forces, with a negative curvature along its mode. DFT relaxations from its two sides gave the structures before and after it. Those could stop at 0.05 eV/Å, so either may be a shelf and no true minimum.", "top_above_the_reactants_eV": {"rev-vdW-DF2": 0.3, "r²SCAN+rVV10": 0.31, "optB88-vdW": 0.32, "RPBE": 0.31, "range": "0.02 eV, 6% of their mean size (0.02 eV without RPBE)"}, "top_above_the_free_molecule_eV": {"rev-vdW-DF2": -1.83, "r²SCAN+rVV10": -2.09, "optB88-vdW": -1.78, "RPBE": -0.82, "range": "1.27 eV, 78% of their mean size (0.31 eV without RPBE)", "signs": "agree"}, "reaction_energy_eV": {"rev-vdW-DF2": -0.57, "r²SCAN+rVV10": -0.6, "optB88-vdW": -0.55, "RPBE": -0.52, "range": "0.08 eV, 14% of their mean size (0.05 eV without RPBE)", "signs": "agree"}, "rates": {"about": "By transition-state theory, at kT/h over the highest in free energy of the top and the two sides, with no tunnelling, diffusion or count of equivalent paths. Where two fragments meet, a constant is per site, and is to be multiplied by both coverages. The adsorbate's atoms vibrate harmonically on a rigid slab, with imaginary modes and those under 50 cm⁻¹ raised to that, which understates the entropy of what is loosely bound.", "°C": [200, 300, 400], "forward": {"rev-vdW-DF2_zero_point_change_to_the_top_eV": -0.13, "rev-vdW-DF2_prefactor_over_the_top_at_300_°C_per_s": "1.2e+13", "log10_rate_constant_per_s": {"rev-vdW-DF2": [11.2, 11.6, 11.9], "r²SCAN+rVV10": [11.0, 11.4, 11.7], "optB88-vdW": [11.0, 11.4, 11.7], "RPBE": [11.1, 11.5, 11.8], "range": [0.2, 0.2, 0.2], "range_without_RPBE": [0.2, 0.2, 0.2]}}, "backward": {"rev-vdW-DF2_zero_point_change_to_the_top_eV": 0.0, "rev-vdW-DF2_prefactor_over_the_top_at_300_°C_per_s": "1.1e+13", "log10_rate_constant_per_s": {"rev-vdW-DF2": [3.8, 5.5, 6.6], "r²SCAN+rVV10": [3.3, 5.0, 6.2], "optB88-vdW": [3.8, 5.4, 6.6], "RPBE": [4.2, 5.8, 6.9], "range": [0.9, 0.8, 0.7], "range_without_RPBE": [0.5, 0.5, 0.4]}}, "from_the_gas": {"about": "Of an ideal gas that is trapped at every collision, and then either leaves or takes this step, on 15 sites a nm².", "collisions_per_site_and_s_at_10_Pa": [12000.0, 11000.0, 10000.0], "log10_chance_per_collision": {"rev-vdW-DF2": [0.0, 0.0, 0.0], "r²SCAN+rVV10": [0.0, 0.0, 0.0], "optB88-vdW": [0.0, 0.0, 0.0], "RPBE": [0.0, 0.0, 0.0], "range": [0.0, 0.0, 0.0], "range_without_RPBE": [0.0, 0.0, 0.0]}}}, "in_rev-vdW-DF2": {"apart": {"CH3CHO*": "C to 3 Mo; H to 1 Mo; O to 2 Mo", "CH3CO*": "C to 3 Mo; O to 2 Mo", "H*": "H to 3 Mo"}, "along_the_path": {"before": {"eV_against_the_top_on_the_structures_mesh": -0.29, "parting_C5–H6_Å": 1.17, "bonded": "C to 3 Mo; H to 1 Mo; O to 2 Mo"}, "top": {"eV_against_the_top_on_the_structures_mesh": 0.0, "parting_C5–H6_Å": 1.57, "bonded": "C to 3 Mo; H to 1 Mo; O to 2 Mo"}, "after": {"eV_against_the_top_on_the_structures_mesh": -0.89, "parting_C5–H6_Å": 3.27, "bonded": "C to 3 Mo; H to 3 Mo; O to 2 Mo"}}, "at_the_top": {"bonds_to_the_slab_Å": {"C5–Mo(s)": [2.16, 2.48, 2.6], "H6–Mo(s)": [1.79], "O7–Mo(s)": [2.13, 2.16]}, "own_bonds_Å": {"C1–H2": 1.1, "C1–H3": 1.1, "C1–H4": 1.1, "C1–C5": 1.51, "C5–O7": 1.4}, "bader_charge_e": -1.08, "bader_charges_e": {"C1": 0.02, "H2": 0.02, "H3": 0.03, "H4": 0.03, "C5": 0.07, "H6": -0.16, "O7": -1.08}, "work_function_eV": {"clean": 4.84, "with_it": 4.54}, "d_band_centre_of_the_bonded_atoms_when_clean_eV": -0.21, "largest_move_of_a_slab_atom_Å": 0.12, "wavenumbers_cm-1": "917i 87 142 170 209 256 359 398 548 694 852 972 1049 1080 1338 1409 1414 1697 2918 2988 3024", "structure_Å": "C1 0.00 0.00 3.05; H2 -1.10 -0.01 3.06; H3 0.37 -0.70 3.82; H4 0.36 1.01 3.31; C5 0.53 -0.41 1.69; H6 0.37 -1.97 1.72; O7 1.93 -0.36 1.65; Mo(s) -0.15 -1.62 0.04; Mo(s) -0.94 0.98 0.07; Mo(s) 1.72 1.04 0.06; Mo(s) 2.76 -1.58 0.07"}}, "notes": ["No barrier was sought between the gas and its adsorbed state."], "run_times": ["a search for a fragment's poses with the learned potential PET-MAD (71 atoms): 275 s on 16 vCPUs (AMD EPYC).", "a search for a step's saddles with the learned potential PET-MAD (71 atoms): 321 s on 16 vCPUs (AMD EPYC).", "rev-vdW-DF2 search for a saddle and its ends in our DFT code, with the learned potential PET-MAD choosing the steps (71 atoms): 936 s on 16 vCPUs (AMD EPYC).", "rev-vdW-DF2 relaxation of a slab in our DFT code (64 atoms): 29 s on 16 vCPUs (AMD EPYC).", "rev-vdW-DF2 single point on a slab in our DFT code, with a search for lower electronic states, 3 runs (64 to 71 atoms): 20 to 377 s each on 16 vCPUs (AMD EPYC).", "r²SCAN+rVV10 single point on a slab in our DFT code, with a search for lower electronic states, 2 runs (64 to 71 atoms): 166 to 241 s each on 16 vCPUs (AMD EPYC).", "optB88-vdW single point on a slab in our DFT code, with a search for lower electronic states, 2 runs (64 to 71 atoms): 41 to 67 s each on 16 vCPUs (AMD EPYC).", "RPBE single point on a slab in our DFT code, with a search for lower electronic states, 2 runs (64 to 71 atoms): 45 to 57 s each on 16 vCPUs (AMD EPYC).", "searches for saddles and their ends with a learned potential, and not DFT (71 atoms): 13 s on one shared H100.", "rev-vdW-DF2 force constants of an adsorbate by finite differences in our DFT code, 2 runs (71 atoms): 310 to 647 s each on 16 vCPUs (AMD EPYC)."]}